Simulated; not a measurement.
{"formula": "Yb5Pb3", "space_group": "P6_3/mcm", "property": "electric field gradients and quadrupole couplings", "method": {"name": "r²SCAN", "program": "dft", "known_error": "In our tests on 74 crystals, none a known magnet or with a U, 83 quadrupole couplings lay typically 10% from the measured ones, but small ones can be far off, and in four salts with nearly degenerate d orbitals Fe's Mössbauer splittings were mostly 1.6 to 3 times too large."}, "notes": ["The gradients are for atoms at rest. Vzz is the tensor's principal value of largest size. A site's number counts its element's sites in the structure's order.", "Spin–orbit coupling is left out, which can move the gradients at and beside Yb and Pb. In our tests it moved some heavy elements' by next to nothing, and Bi's in Bi₂Se₃ by over half.", "We haven't compared a gradient at Pb with measurement, so the known error doesn't cover it.", "The gradients are those of the magnetic state, whose order, uneven filling of the orbitals or slight distortion can give a site a gradient or an asymmetry that the structure's symmetry forbids. Where it makes a site's atoms differ, the largest is given.", "The remaining notes are on the crystal's structure and ground state.", "r²SCAN binds trivalent Yb too weakly, by about 0.6 eV for each Yb atom beyond its usual error, and divalent YbCl₂ by 0.4, in our tests against measurement. It also puts Yb's filled 4f levels too high, which narrows the gap of a compound of divalent Yb or closes it."], "caution": "Some of these results are doubtful; see the notes after them.", "values": {"sites": {"Yb1": {"Vzz_1e21_V_per_m2": null}, "Yb2": {"Vzz_1e21_V_per_m2": null}, "Pb": {"Vzz_1e21_V_per_m2": 23.5, "asymmetry": 0.44, "Vzz_axis": "along c"}}}, "structure": {"cell": {"a": 9.199, "c": 6.812}, "sites": [["Yb", "4d", "1/3", "2/3", 0], ["Yb", "6g", 0.2742, 0, 0.25], ["Pb", "6g", 0.6223, 0, 0.25]], "relaxed_in": "r²SCAN", "starting_structure": "a measured one from the Crystallography Open Database"}, "ground_state": {"method": "r²SCAN", "program": "dft", "energy_above_hull_meV_per_atom": 0, "magnetic_order": "ferromagnetic", "kind_of_order_is_decided_in_this_method": false}, "notes_on_the_results": {"notes": ["In 10²¹ V/m², Vzz comes out as +1.62 (asymmetry 0.00) at Yb1 and −10.4 (asymmetry 0.32) at Yb2. That isn't given as a value, since the f shell may be partly filled, and this calculation can't be relied on for which of its orbitals are filled.", "By Löwdin's projections, Pb's p orbital along the axis of Vzz holds 0.95 electrons, and the two across it 1.08 each on average. These counts move charge from anions to cations, so they compare only between sites with like neighbours, and to about 0.03 electron. In our tests an imbalance of under 0.2 electron followed the gradient poorly.", "The remaining notes are on the crystal's structure and ground state.", "Learned potentials relaxed some other structures of this formula and put them higher, and DFT didn't calculate them, so one may still be lower.", "The magnetic order is undecided, since the lowest states are too close to rank with confidence. DFT often gives a metal weak moments that the real one lacks, so this one's may not be real.", "Spin–orbit coupling takes the ground state's density of states at the Fermi level from 2.32 to 5.83 per eV per atom. So large a change may come from a sharp peak, and is then unreliable."]}, "run_times": {"this_property": ["r²SCAN single point with electric field gradients, 2 runs (16 atoms, spin-polarised): 10 min (288 k-points) and 11 min (490 k-points) on 32 vCPUs (AMD EPYC).", "r²SCAN single point (16 atoms, 288 k-points, spin-polarised): 7.6 min on 32 vCPUs (AMD EPYC).", "Together these used 15 vCPU-hours."]}}